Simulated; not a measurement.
{"material": "amorphous Ge₄₂S₂₄Te₂₂Se₁₂", "family": "infrared chalcogenide glasses", "design": {"base": "Ge", "second": "S", "second_percent": 24, "third": "Se", "third_percent": 12, "fourth": "Te", "fourth_percent": 22}, "nominal_atomic_percent": {"Ge": 42.0, "S": 24.0, "Se": 12.0, "Te": 22.0}, "method": "One cell of this glass, which learned potentials quenched from the melt and DFT then relaxed. One cell's values scatter about the glass's. The melts were cooled under a load, which was chosen to bring six trial glasses near their measured densities. So fast a quench leaves more disorder than a real glass has, and the composition may really crystallise or unmix. VASP then calculated the cells in r²SCAN+rVV10 at one k-point, without spin. A cell counts as relaxed if no force is over 0.15 eV/Å. A learned potential proposes how the ions follow a strain or a field, and directions in which it slides are pinned. That can leave one cell's modulus a fifth too high. The moduli are Voigt's averages, an upper bound. Neighbours are counted within 0.4 Å of the sum of their covalent radii but not across four-membered rings, and their means are over the atoms. The mean bond length averages each kind of bond's median. The formation energy is from the elements' crystals and molecules, whose runs had their own cutoff and k-meshes, with no correction. The electrons' responses are plain r²SCAN's. The spectrum is of independent electrons on a finer mesh, with the empty bands raised by HSE06's shift. Tauc's line is fitted where α is 100,000 to 400,000 per cm. The index is at 1550 nm, from that spectrum alone. The index leaves out the defects' absorption, below the Tauc gap or under 0.25 eV in r²SCAN. A nearly gapless cell's index can be a fifth from the others'.", "check_against_measurements": {"summary": "Against measurements on chalcogenide films and glasses, this method's mean error, and its root-mean-square error in a change, were: density 3% low and 4% (32 cases, and 1 with no value); Young's modulus 14% low and 20% (32 cases); index 7% high and 11% (18 cases); dielectric constant κ 4% high and 24% (8 cases, and 2 with no value); Tauc gap 22% low and 29% (27 cases). Over amorphous materials of all sorts, they were 1% high and 2% for 50 bond lengths, and 1% high and 13% for 53 coordination numbers. Between like materials the Tauc gap did no better than predicting no change. There were too few cases to judge dielectric constant κ. No formation energy or thermal conductivity was compared.", "properties": {"density": {"bar": "met", "least_change_taken_as_resolved": "10%"}, "Young's modulus": {"bar": "missed, with an error in a change of 20%, against a bar of 13% and 44% for predicting no change", "least_change_taken_as_resolved": "22%"}, "refractive index": {"bar": "missed, with an error in a change of 11%, against a bar of 3.5% and 22% for predicting no change", "least_change_taken_as_resolved": "13%"}, "mean bond length": {"bar": "missed, with an error in a change of 2.7% among films, against a bar of 2% and 22% for predicting no change", "least_change_taken_as_resolved": "4%"}, "mean coordination number": {"bar": "missed, with an error in a change of 13% (15% among films), against a bar of 10% and 69% for predicting no change", "least_change_taken_as_resolved": "17%"}}, "failed": {"Tauc gap, between like materials": "an error in a change of 29%, against a bar of 9% and 24% for predicting no change"}}, "atoms_in_the_cell": {"Ge": 42, "S": 24, "Se": 12, "Te": 22}, "density_g_per_cm3": 4.378, "youngs_modulus_gpa": 24.335, "mean_coordination": 2.88, "mean_bond_length_angstrom": 2.46, "formation_energy_ev_per_atom": -0.1, "bulk_modulus_gpa": 18.587, "shear_modulus_gpa": 9.492, "failures": [], "structure_from_the_learned_potential": {"cubic_cell_side_angstrom": 14.234, "positions_angstrom": {"Ge": [[1.052, 0.347, 13.574], [2.689, 13.865, 3.314], [1.63, 3.197, 11.441], [1.655, 6.126, 14.017], [3.512, 4.419, 10.007], [4.765, 12.055, 7.03], [7.79, 10.324, 13.174], [13.474, 1.849, 2.545], [13.124, 5.167, 12.329], [0.737, 12.607, 4.622], [12.641, 12.894, 2.069], [8.239, 5.867, 2.308], [2.354, 9.755, 7.514], [7.054, 7.061, 9.017], [0.242, 11.489, 12.247], [5.424, 5.72, 12.252], [10.321, 2.434, 8.847], [6.378, 13.213, 2.116], [5.314, 9.87, 3.604], [7.4, 12.636, 14.067], [10.101, 2.967, 3.62], [6.686, 2.981, 9.684], [12.241, 2.416, 11.939], [8.536, 4.172, 10.963], [6.638, 10.154, 7.118], [12.508, 9.996, 4.164], [11.345, 6.539, 3.792], [8.913, 0.926, 12.15], [6.93, 0.591, 10.655], [7.328, 0.677, 6.641], [2.378, 6.358, 6.325], [13.893, 8.026, 11.621], [9.041, 12.069, 4.818], [11.977, 3.53, 5.15], [9.537, 0.604, 2.889], [3.654, 0.156, 6.922], [10.83, 9.555, 12.24], [13.488, 4.468, 8.63], [7.6, 6.632, 5.915], [2.203, 6.82, 3.135], [1.003, 12.207, 8.801], [5.091, 8.162, 0.573]], "S": [[11.784, 5.668, 5.821], [1.698, 12.421, 13.662], [6.848, 11.96, 4.067], [9.403, 0.007, 5.34], [6.197, 9.129, 9.133], [4.196, 12.651, 2.012], [13.194, 14.165, 3.983], [8.351, 2.547, 7.761], [1.15, 5.345, 1.89], [0.215, 10.306, 7.869], [13.963, 12.824, 10.51], [13.97, 2.622, 10.19], [11.934, 8.424, 10.651], [9.346, 13.794, 13.903], [0.611, 3.914, 13.408], [2.357, 1.115, 11.976], [3.818, 6.613, 11.112], [5.415, 5.946, 0.242], [6.013, 8.62, 5.599], [3.015, 7.714, 8.013], [6.67, 8.736, 2.013], [10.505, 4.44, 9.824], [8.9, 7.156, 7.808], [13.598, 7.161, 13.684]], "Se": [[7.707, 6.507, 11.389], [3.132, 10.819, 5.559], [1.452, 9.55, 11.577], [9.064, 3.165, 13.077], [10.827, 0.724, 10.517], [12.741, 8.04, 2.67], [14.186, 3.3, 4.387], [0.027, 11.017, 2.677], [0.805, 7.499, 4.965], [5.225, 3.415, 11.914], [0.454, 6.118, 10.497], [12.957, 0.435, 13.315]], "Te": [[7.929, 4.146, 4.481], [5.399, 9.439, 12.584], [1.828, 1.513, 1.61], [4.136, 5.733, 4.494], [3.889, 1.474, 4.727], [3.519, 11.347, 9.353], [10.429, 11.281, 2.755], [5.665, 5.104, 8.05], [9.033, 10.833, 10.94], [12.267, 1.978, 7.227], [6.998, 1.421, 2.525], [9.278, 10.479, 6.83], [9.144, 7.867, 4.008], [1.028, 0.031, 7.25], [1.735, 4.126, 7.506], [7.608, 13.194, 8.744], [5.537, 13.551, 12.482], [4.28, 1.471, 9.016], [10.913, 4.773, 1.863], [2.767, 8.864, 1.566], [12.478, 10.844, 13.724], [9.406, 8.513, 14.186]]}}, "structure_relaxed_by_dft": {"cubic_cell_side_angstrom": 14.216, "positions_angstrom": {"Ge": [[0.99, 0.353, 13.546], [2.626, 13.832, 3.31], [1.649, 3.172, 11.354], [1.656, 6.196, 13.983], [3.548, 4.353, 9.95], [5.015, 12.194, 6.972], [7.796, 10.272, 13.221], [13.312, 1.761, 2.563], [13.172, 5.125, 12.16], [0.713, 12.517, 4.591], [12.461, 13.001, 2.052], [8.205, 6.242, 2.164], [2.514, 9.816, 7.468], [7.211, 7.101, 9.162], [0.264, 11.471, 12.217], [5.404, 5.672, 12.269], [10.268, 2.427, 8.82], [6.321, 13.09, 2.245], [5.4, 9.535, 3.9], [7.394, 12.553, 14.156], [9.868, 3.139, 3.523], [6.702, 2.986, 9.683], [12.164, 2.416, 11.892], [8.522, 4.137, 11.018], [6.732, 10.079, 7.204], [12.534, 10.093, 4.036], [11.445, 6.569, 3.654], [8.795, 0.861, 12.126], [6.806, 0.528, 10.579], [7.318, 0.686, 6.555], [2.365, 6.448, 6.347], [13.906, 8.024, 11.527], [9.011, 12.0, 4.866], [11.761, 3.603, 5.11], [9.519, 0.666, 2.914], [3.474, 0.142, 6.875], [10.87, 9.569, 12.177], [13.432, 4.557, 8.618], [8.059, 6.498, 6.114], [2.054, 6.814, 3.126], [1.014, 12.2, 8.764], [5.062, 8.016, 0.668]], "S": [[11.753, 5.757, 5.75], [1.714, 12.428, 13.629], [6.787, 11.793, 4.217], [9.407, 14.195, 5.32], [6.26, 9.102, 9.244], [4.151, 12.532, 2.092], [13.119, 14.082, 4.066], [8.344, 2.57, 7.675], [1.034, 5.342, 1.848], [0.346, 10.254, 7.819], [13.905, 12.763, 10.472], [13.916, 2.681, 10.135], [11.935, 8.418, 10.57], [9.313, 13.74, 13.893], [0.671, 3.924, 13.309], [2.283, 1.065, 11.9], [3.809, 6.582, 11.144], [5.28, 5.795, 0.289], [6.289, 8.316, 5.775], [3.132, 7.755, 8.006], [6.732, 8.384, 2.106], [10.466, 4.422, 9.858], [9.133, 7.319, 8.111], [13.552, 7.124, 13.572]], "Se": [[7.718, 6.446, 11.532], [3.296, 10.809, 5.493], [1.488, 9.547, 11.542], [9.032, 3.087, 13.115], [10.758, 0.706, 10.479], [12.846, 8.12, 2.58], [14.002, 3.263, 4.392], [14.183, 11.138, 2.467], [0.756, 7.573, 5.003], [5.242, 3.368, 11.867], [0.578, 6.173, 10.369], [12.885, 0.418, 13.274]], "Te": [[7.532, 4.263, 4.089], [5.311, 9.487, 12.788], [1.707, 1.505, 1.612], [4.047, 5.801, 4.449], [3.655, 1.593, 4.706], [3.574, 11.48, 9.275], [10.282, 11.323, 2.693], [5.865, 5.141, 8.07], [8.978, 10.74, 10.929], [12.206, 2.076, 7.169], [6.915, 1.346, 2.696], [9.427, 10.488, 6.895], [9.298, 7.94, 4.086], [0.821, 0.014, 7.2], [1.7, 4.18, 7.451], [7.678, 13.181, 8.66], [5.542, 13.406, 12.474], [4.284, 1.538, 8.932], [11.021, 4.778, 1.786], [2.722, 8.81, 1.556], [12.514, 10.774, 13.718], [9.514, 8.52, 14.173]]}}, "run_times": ["melt and quench on a learned NEP in LAMMPS, and an anneal on PET-MAD-S 1.6, 6 runs (100 atoms): 1,252 to 1,413 s each on 4 vCPUs (AMD EPYC).", "r²SCAN+rVV10 relaxation in VASP, 6 runs (100 atoms): 732 to 1,081 s each on 16 vCPUs (AMD EPYC).", "r²SCAN response to a field in VASP, 3 runs (100 atoms): 1,809 to 3,783 s each on 16 vCPUs (AMD EPYC).", "r²SCAN+rVV10 force constants in VASP, 3 runs (100 atoms): 443 to 677 s each on 16 vCPUs (AMD EPYC).", "r²SCAN+rVV10 elastic constants in VASP, 6 runs (100 atoms): 892 to 2,483 s each on 16 vCPUs (AMD EPYC).", "HSE06 levels in VASP, 4 runs (100 atoms): 186 to 199 s each on 16 vCPUs (AMD EPYC).", "r²SCAN optical spectrum in VASP, 4 runs (100 atoms): 393 to 647 s each on 16 vCPUs (AMD EPYC).", "r²SCAN response to a field in VASP, with no result: 9,086 s on 16 vCPUs (AMD EPYC)."]}